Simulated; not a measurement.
{"formula": "Li7US6", "space_group": "R3", "property": "magnetic ordering temperature, exchange couplings and magnons", "method": {"name": "r²SCAN fit to collinear orders' energies, with a classical Monte Carlo", "program": "The DFT code and UppASD 6.0.2", "known_error": "Our tests had too few crystals with such spins to give its error."}, "notes": ["The couplings are from the energies of collinear orders, with the relaxed crystal held. 6 runs were made, in cells of up to 28 atoms. The k-meshes have 18 to 25 points.", "The Curie–Weiss temperature is much rougher than an ordering temperature, and can have the wrong sign where couplings compete.", "With the same couplings, quantum spins S would have mean-field and Curie–Weiss temperatures (S + 1)/S times as large as these classical ones.", "The remaining notes are on the crystal's structure and ground state.", "A partly filled 5f shell has several states in r²SCAN, and a calculation can end in one that is up to 0.1 eV per atom above the lowest, with another gap and another ranking of the magnetic orders.", "The ground state's moments on uranium are the spins alone, without the orbital moments that spin–orbit coupling brings. The real moments on uranium, and their order, may be quite different, or they may vanish.", "r²SCAN puts the filled 5f levels of uranium too high and the empty ones too low, so the real gap may be much wider than r²SCAN's.", "With spin–orbit coupling a gap in r²SCAN is usually too narrow, so it needn't be nearer the real one than the gap without.", "r²SCAN can choose the wrong magnetic order, or give one to a crystal that really has none."], "caution": "Some of these results are doubtful; see the notes after them.", "structure": {"cell": {"a": 6.94, "c": 18.705}, "sites": [["Li", "3a", 0, 0, 0], ["Li", "9b", 0.0056, 0.7092, 0.5549], ["Li", "9b", 0.0081, 0.3685, 0.4581], ["U", "3a", 0, 0, 0.34], ["S", "9b", 0.0324, 0.6759, 0.0887], ["S", "9b", 0.0387, 0.3427, 0.9247]], "relaxed_in": "r²SCAN", "starting_structure": "a calculated one from the Alexandria database"}, "values": {"neel_temperature_K": null}, "ground_state": {"method": "r²SCAN", "program": "dft", "energy_above_hull_meV_per_atom": 19, "magnetic_order": "antiferromagnetic"}, "notes_on_the_results": {"notes": ["Because of the f moments of U, none of the figures below is given as a value.", "They are fitted to E = −Σ J e·e over pairs of unit vectors, so a positive J favours parallel spins. There are 2 couplings, out to 7.4 Å, which take in those of longer bonds. The fit misses the energies by 0.01 meV per spin, where those energies span 1.3 meV per spin. The spins are U 1.0 μB, by the orders' net moments. Spin–orbit coupling is left out, and the functional describes the f moments of U badly, so what follows may be far from the truth.", "The chief couplings in meV, each with the first atom's number of such neighbours and how their spins lie: U–U −0.03 (6 at 6.94 Å, parallel), −0.21 (6 at 7.41 Å, opposed).", "All of one atom's couplings add up to: U +1.06 meV. In such a sum each counts as positive where it favours this order. In the model, parallel spins lie 1.3 meV per spin above this order, with the structure held.", "In the model this order is stable against every small turn, so no spiral, canting or other order lies lower.", "In a classical Monte Carlo (UppASD) it orders at 2.7 K, against 4.1 K in mean field. The Curie–Weiss temperature is −5.6 K for these classical spins.", "Magnons, by UppASD's linear spin-wave theory without anisotropy: their band is 2.5 meV wide, and long waves travel at 2.4 km/s in the fastest direction and 0.80 in the slowest."]}, "run_times": {"this_property": ["r²SCAN single point, 6 runs (28 atoms, spin-polarised): from 7 s to 15 s (both of those: 18 k-points) on 16 vCPUs, summing to 75 s.", "UppASD, classical Heisenberg Monte Carlo temperature scan with the model's ground state and spin waves (2 spins and 12 couplings per cell, supercells of some thousands of spins): 23 s on 16 vCPUs (AMD EPYC).", "Together these used 26 vCPU-minutes."]}}